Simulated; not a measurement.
{"formula": "K2CO3", "space_group": "C2/c", "property": "point defect", "of": {"defect": "interstitial Cu"}, "method": {"name": "DD-RSH-CAM supercell at one k-point, with the atoms held where r²SCAN left them after a search in PBEsol, and corrected for its size", "program": "VASP 6.6.1, with our DFT code for the band gap and the permittivities, and pydefect 0.10.1 for the correction"}, "notes": ["Charges from +3 to −1 were calculated, in a supercell of 60 atoms whose images lie 9.5 Å apart. There, at one mean-value k-point, away from Γ, VASP relaxed ten defect structures with PBEsol, and then, with r²SCAN, the best at each charge that the defect held. A relaxation stops, often at its first step in the second functional, once it is predicted to gain under 4 meV more in the first or 8 meV in the second, and that gain is counted. One that runs out of steps may have up to 50 meV left. The size correction (after Kumagai and Oba) uses a static permittivity of 5.9 to 7.9 by axis.", "VASP then ran DD-RSH-CAM on three of the defect's structures and on the perfect cell, with the atoms held. Those are the states that were stable in r²SCAN or might become so, with any other spin that lay lowest in PBEsol but that neither of the two could hold, and the hybrid hasn't tested any other charge. The valence-band top is the perfect cell's highest level, moved by r²SCAN's step from its k-point to the true top, and the gap of 9.0 eV is DD-RSH-CAM's by our DFT code. DD-RSH-CAM's share of exact exchange falls from 100% at short range to 44% at long range, which is the inverse of the crystal's electronic permittivity, and is half way between at 0.3 Å.", "Where Cu has a partly filled d or f shell, its levels are less sure, since its structures and spins come from semilocal functionals, and a hybrid too can misplace such a shell.", "Only its likeliest places were calculated, so a lower one may have been missed. Only the nearest neighbours are listed, so longer bonds may be left out.", "In our tests on nine oxides of Zn, Cd or main-group metals, DD-RSH-CAM's gap was always wider than the measured one, by 0.7 eV on average. So this gap may be too wide, and levels may lie nearer one edge or both than is given.", "The remaining notes are on the crystal's structure and ground state.", "The gap in r²SCAN is typically 20 to 30% too narrow, by our tests."], "caution": "Some of these results are doubtful; see the notes after them.", "values": {"host_band_gap_eV": 8.99, "stable_charges": [1, -1], "further_charges_may_be_stable": true, "transition_levels": [{"charges": "+1/-1", "above_valence_band_eV": 6.31, "below_conduction_band_eV": 2.67}]}, "structure": {"cell": {"a": 5.592, "b": 10.033, "c": 6.752, "beta": 100.83}, "sites": [["K", "4a", 0, 0, 0], ["K", "4e", 0, 0.3344, 0.25], ["C", "4e", 0, 0.6681, 0.25], ["O", "4e", 0, 0.7969, 0.25], ["O", "8f", 0.1719, 0.3959, 0.6872]], "relaxed_in": "r²SCAN", "starting_structure": "a calculated one from the Materials Project"}, "ground_state": {"method": "r²SCAN", "program": "our DFT code", "energy_above_hull_meV_per_atom": 0, "magnetic_order": "none"}, "notes_on_the_results": {"notes": ["As the Fermi level rises through the gap, the defect's charge goes from +1 to −1. (+1/−1) lies 6.31 eV above the valence-band top and 2.67 eV below the conduction-band bottom. It takes more than one electron at once, but there the charge 0 lies 0.06 eV higher, so near that a negative U isn't shown.", "Counting from the valence-band top, the study from r²SCAN's energies, in HSE06's gap of 5.8 eV, has (+1/−1) at 3.74 eV. That puts (+1/−1) 2.05 eV below HSE06's conduction-band bottom.", "At a charge of +1, it has 2 O at 1.84 Å. At a charge of −1, it has 1 C at 2.23 Å, 3 O at 2.59 to 2.69 Å and 4 K at 2.89 to 3.10 Å, and one O atom has moved 1.8 Å away from it.", "At a charge of −1, DD-RSH-CAM leaves a force of 1.6 eV/Å, net of any in the perfect cell, on an atom, so that state might gain up to some tenths of an eV by relaxing.", "Another form of this crystal is 2 meV per atom lower, so this one may be unstable to a distortion that this supercell can't hold."], "on_the_method": {"known_error": "This sort of defect wasn't checked systematically, but donors' levels deeper than 0.1 eV were 0.4 eV from measured ones on average, and anion vacancies' 0.2 eV."}}, "run_times": {"this_property": ["Our DFT code, r²SCAN DFPT permittivity and Born charges with their ground state (12 atoms, 48 k-points, further k-points of its own for the field's response): 10 s on 16 vCPUs (AMD EPYC).", "Our DFT code, RPA@r²SCAN dielectric matrix at one q-point with its ground state (12 atoms, 3 k-points, 776 empty bands, 150 eV screening cutoff): 8 s on 16 vCPUs (AMD EPYC).", "Our DFT code, DD-RSH-CAM single point (12 atoms, 30 k-points): 24 s on 16 vCPUs (AMD EPYC).", "Our DFT code, DD-RSH-CAM's screened stand-in single point with band energies (12 atoms, 30 k-points, bands at 1 k-point): 22 s on 16 vCPUs (AMD EPYC).", "Our DFT code, r²SCAN single point (12 atoms, 48 k-points): 5 s on 4 vCPUs (AMD EPYC).", "Our DFT code, HSE06 single point with band energies (12 atoms, 30 k-points, bands at 1 k-point): 27 s on 16 vCPUs (AMD EPYC).", "Our DFT code, r²SCAN single point with band energies (12 atoms, 108 k-points, bands at 4 k-points): 6 s on 4 vCPUs (AMD EPYC).", "Our DFT code, r²SCAN DFPT Γ-point phonons, permittivity and Born charges with their ground state (12 atoms, 48 k-points, further k-points of its own for the field's response): 20 s on 16 vCPUs (AMD EPYC).", "pydefect, finite-size charge corrections, 12 runs: 2 to 3 s each on 4 vCPUs (AMD EPYC), summing to 34 s.", "Its runs, timed or not, include those on the perfect crystal, and the semilocal search for the defect's structures."]}}